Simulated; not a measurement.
{"formula": "K2UTiO6", "space_group": "Fm-3m", "property": "orbital make-up of the electronic states", "method": {"name": "r²SCAN, with Löwdin's projections of the states", "program": "our DFT code", "known_error": "In our tests on 61 crystals, our DFT code and VASP agreed within 0.05 eV on a centre and 1 point on a share nine times in ten, but another choice of orbitals often changes a share by 10 to 60% of itself, and typically moves a centre by 0.1 eV, or by 0.3 for an early metal's d and 0.7 for a metal's p."}, "notes": ["Our DFT code projects the states on free atoms' orbitals, made orthogonal by Löwdin's method, and our own script averages over energy, so counts and shares are approximate.", "A shell's centre is the mean energy of the middle 80% of its filled states, over all its element's atoms, and its marks are the means around their 10% and 90% points. Its count includes its share of the bonds, so a formally empty shell has one too.", "What a shell has below the lowest energy that is counted, as in the 2s bands of N, O and F, is left out, so its count can be short.", "Energies are from the valence-band top, and states are counted down to −12 eV, or −17 for K 3p. A shell may have gaps between its marks, so its centre is a mean and needn't be a level. Weight in a distant band can pull a mark far out, and the centre too.", "In reality the 5f states of U are much changed by spin–orbit coupling and by correlation, which are left out, so their figures are only a rough guide.", "The shares of the highest filled and the lowest empty state are means over any states that are degenerate with them. Those within 0.3 eV can differ, since a flatter band nearby can outweigh that state.", "The rest of the states lies in shells that aren't named, such as most elements' outer s, or in no orbital, as between the atoms. Most metals' empty p shells aren't projected on, so their neighbours' counts and shares take in part of that weight.", "The d shell of U is wide enough to take in part of the neighbours' states, so its weight in the filled states can be too high.", "The remaining notes are on the crystal's structure and ground state.", "Where empty 5f levels set the gap, that in r²SCAN can be far narrower than a hybrid functional's, and we haven't tested it against measurement.", "With spin–orbit coupling a gap in r²SCAN is usually too narrow, so it needn't be nearer the real one than the gap without."], "values": {"filled_shells": {"K 3p": {"electrons_per_atom": 5.9, "centre_eV": -11.26, "lower_mark_eV": -11.4, "upper_mark_eV": -11.2}, "U 6d": {"electrons_per_atom": 1.8, "centre_eV": -3.01, "lower_mark_eV": -5.2, "upper_mark_eV": -1.9}, "U 5f": {"electrons_per_atom": 2.5, "centre_eV": -1.96, "lower_mark_eV": -3.0, "upper_mark_eV": -0.9}, "Ti 3d": {"electrons_per_atom": 1.9, "centre_eV": -2.93, "lower_mark_eV": -4.1, "upper_mark_eV": -1.5}, "O 2p": {"electrons_per_atom": 4.7, "centre_eV": -1.97, "lower_mark_eV": -3.7, "upper_mark_eV": -0.3}}, "shares_within_0.3_eV_of_the_valence_band_top_percent": {"O 2p": 93, "U 5f": 2, "the rest": 4}, "shares_within_0.3_eV_of_the_conduction_band_bottom_percent": {"U 5f": 99, "Ti 3d": 1, "the rest": 1}, "shares_of_the_highest_filled_state_percent": {"O 2p": 99, "the rest": 1}, "shares_of_the_lowest_empty_state_percent": {"U 5f": 100}}, "structure": {"cell": {"a": 8.13}, "sites": [["K", "8c", 0.25, 0.25, 0.25], ["U", "4a", 0, 0, 0], ["Ti", "4b", 0.5, 0.5, 0.5], ["O", "24e", 0.2566, 0, 0]], "relaxed_in": "r²SCAN", "starting_structure": "a calculated one from the Alexandria database"}, "ground_state": {"method": "r²SCAN", "program": "our DFT code", "energy_above_hull_meV_per_atom": 20, "magnetic_order": "none"}, "notes_on_the_results": {"notes": ["The highest energy at which K 3p holds most of the states is −11.17 eV, and the next band begins 6.60 eV above that."]}, "run_times": {"this_property": ["Our DFT code, r²SCAN single point with density of states (10 atoms, 6×6×6 k-mesh, 12×12×12 k-mesh for the density of states): 10 s on 16 vCPUs (Intel Xeon)."]}}